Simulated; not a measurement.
{"formula": "Sr2Rh4IrSb3", "space_group": "P-4m2", "property": "orbital make-up of the electronic states", "method": {"name": "r²SCAN, with Löwdin's projections of the states", "program": "our DFT code", "known_error": "In our tests on 61 crystals, our DFT code and VASP agreed within 0.05 eV on a centre and 1 point on a share nine times in ten, but another choice of orbitals often changes a share by 10 to 60% of itself, and typically moves a centre by 0.1 eV, or by 0.3 for an early metal's d and 0.7 for a metal's p."}, "notes": ["Our DFT code projects the states on free atoms' orbitals, made orthogonal by Löwdin's method, and our own script averages over energy, so counts and shares are approximate.", "A shell's centre is the mean energy of the middle 80% of its filled states, over all its element's atoms, and its marks are the means around their 10% and 90% points. Its count includes its share of the bonds, so a formally empty shell has one too.", "Energies are from the Fermi level, and states are counted down to −12 eV, or −17 for Sb 5s and Sb 5p. A shell may have gaps between its marks, so its centre is a mean and needn't be a level. Weight in a distant band can pull a mark far out, and the centre too.", "Densities of states are of both spins, and are converged to about 5%, except beside narrow peaks and in dips. Those at the Fermi level are averaged over about 0.1 eV, so beside a steep edge they take in its tail.", "The rest of the states lies in shells that aren't named, such as most elements' outer s, or in no orbital, as between the atoms. Most metals' empty p shells aren't projected on, so their neighbours' counts and shares take in part of that weight.", "The empty d shell of Sr is projected on for the shares, and not for the counts.", "The d shell of Sr is wide enough to take in part of the neighbours' states, so its weight at the Fermi level can be too high.", "These states are calculated without spin–orbit coupling, which would split Ir 5d and Sb 5p."], "caution": "The crystal's structure or ground state is in some doubt; see the notes after the results.", "values": {"filled_shells": {"Rh 4d": {"electrons_per_atom": 8.5, "centre_eV": -2.81, "lower_mark_eV": -4.7, "upper_mark_eV": -1.1}, "Ir 5d": {"electrons_per_atom": 8.1, "centre_eV": -2.75, "lower_mark_eV": -4.7, "upper_mark_eV": -0.6}, "Sb 5s": {"electrons_per_atom": 1.6, "centre_eV": -10.3, "lower_mark_eV": -10.9, "upper_mark_eV": -5.8}, "Sb 5p": {"electrons_per_atom": 3.6, "centre_eV": -3.88, "lower_mark_eV": -5.5, "upper_mark_eV": -0.9}}, "states_at_the_fermi_level_per_eV_per_atom": 0.54, "mean_states_per_eV_per_atom_in_ranges_from_the_fermi_level": {"−1.5 to 0 eV": 0.69, "−0.3 to 0 eV": 0.52, "0 to 0.3 eV": 0.76, "0 to 1.5 eV": 0.58}, "shares_at_the_fermi_level_percent": {"Rh 4d": 46, "Sb 5p": 20, "Ir 5d": 16, "Sr 4d": 11, "Sb 5s": 1, "the rest": 5}, "states_at_the_fermi_level_per_eV_per_atom_of_its_element": {"Sr 4d": 0.31, "Rh 4d": 0.62, "Ir 5d": 0.87, "Sb 5s": 0.024, "Sb 5p": 0.36}}, "structure": {"cell": {"a": 4.458, "c": 10.637}, "sites": [["Sr", "2g", 0, 0.5, 0.2544], ["Rh", "1a", 0, 0, 0], ["Rh", "1b", 0.5, 0.5, 0], ["Rh", "2g", 0, 0.5, 0.6209], ["Ir", "1c", 0.5, 0.5, 0.5], ["Sb", "1d", 0, 0, 0.5], ["Sb", "2g", 0, 0.5, 0.8667]], "relaxed_in": "r²SCAN", "starting_structure": "a calculated one from the Alexandria database"}, "ground_state": {"method": "r²SCAN", "program": "our DFT code", "energy_above_hull_meV_per_atom": 36, "magnetic_order": "antiferromagnetic", "kind_of_order_is_decided_in_this_method": false}, "notes_on_the_results": {"notes": ["Within 1.5 eV of the Fermi level the density of states, per eV and atom and averaged over about 0.1 eV, is highest (0.90) at −1.05 eV. Within 1.5 eV of the Fermi level it is lowest (0.29) at +1.35 eV.", "The remaining notes are on the crystal's structure and ground state.", "The magnetic order is undecided, since the lowest states are too close to rank with confidence. Only some starts reach its moments, and DFT often gives such a metal moments that the real one lacks, so this one's may not be real."]}, "run_times": {"this_property": ["Our DFT code, r²SCAN single point with density of states, 2 runs (20 atoms, 192 k-points, 900-point k-mesh for the density of states, spin-polarised): 3.0 min each on 16 vCPUs (AMD EPYC).", "Of these, the runs added for the analysis of the shells (methods run: r²SCAN) used 47 vCPU-minutes.", "Of these, the runs added for the analysis of the Fermi level (methods run: r²SCAN) used 47 vCPU-minutes.", "A calculation may also rest on runs that weren't added for it."]}}